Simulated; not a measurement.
{"property": "binding energies and charge levels of a defect pair", "host": "bixbyite In₂O₃", "formula": "In2O3", "space_group": "Ia-3", "defect": "Si on a site of In next to an interstitial F", "symbol": "Si_In–F_i", "method": "The defects' values and the gaps are calculated by DFT, and not measured. The main ones are the hybrid HSE06's, with PBE0's and r²SCAN's beside them where those were obtained. The program is the DFT code, a plane-wave PAW code, at 420 eV, with one mean-value k-point in each supercell. In every functional the cell is held at r²SCAN's lattice, and the host's sites and the distances between them are r²SCAN's. At each charge r²SCAN relaxed many starts in the small cell (sites, bonds made or broken, spins and random moves), and the best of those in the main cell. HSE06 then relaxed the best few at the charges that might be stable, with further starts where a carrier might settle on one atom. PBE0, whose gap is wider, relaxed HSE06's lowest states again. Charged cells have Kumagai and Oba's correction (Phys. Rev. B 89, 195205), by our own code, with the static permittivity. Band edges are the perfect crystal's in the same functional, a hybrid's from a coarse mesh plus r²SCAN's change to a fine one, and they aren't shifted to the measured gap. As a check of the size, r²SCAN's lowest structures were relaxed again in the large cell. There is no spin–orbit coupling, dispersion term or vibrational energy. Each run's spin is collinear and fixed. Open shells with no net spin were tried only on dangling bonds in a covalent crystal, or where some moments had turned over by themselves. Holes on separate anions were mostly tried only with parallel spins, so their net spin is undecided.", "known_error": "Against 60 measured levels of pairs, most of them in Si and none a deep one in an oxide, this method's HSE06 missed by 0.09 eV on average and by at most 0.42, so close levels or spins may be in the wrong order, and 14 of the 60 came out metastable or at or beyond a band's edge. Against 18 measured binding energies HSE06 missed by 0.21 eV on average and by at most 0.74, nearly always binding too strongly. Other functionals' values weren't checked against measurements. Levels in wide-gap oxides and nitrides are probably less sure, since they move with the share of exact exchange. The large cell moved about 95% of r²SCAN's levels and bindings by 0.09 eV or less, though it tends to move a layered host's further. Searching 61 defects again, with three times the random moves, found a lower state in HSE06 for 5 of them, by 0.2 to 0.5 eV, and at 7 of 183 stable charges.", "definitions": "The two parts are nearest neighbours of their kinds of site, and an interstitial lies beside its partner or on an atom beside it. A binding energy is the separate parts' energy less the pair's, so it's positive where they attract. At a fixed charge the parts share it in the cheapest way that their counted states allow, which may leave a hole (h⁺) or an electron (e⁻) to the crystal. At a given Fermi level each has its own stable charge, and electrons come and go at that level. A neutral defect is the lowest of its neutral state and its charged ones with their carriers given to the crystal, at the band's edge or self-trapped. Each charge has the lowest sites, shape and spin that were found for it, so a level may join states on unlike sites. Levels are thermodynamic. Stable charges, structures and unlabelled values are HSE06's. A level at or just beyond an edge is of a localised state, and may lie inside the real gap, above all where HSE06's is too narrow. Another functional's values are for the same charges, from its own valence band, and may lie outside its own gap. They're left out where no such state was obtained in it, or its lowest isn't counted. A state isn't counted if a carrier has over 30% of its weight spread on the far half of the atoms, so shallow, hydrogen-like levels are missing, and such a donor or acceptor shows as charged across the gap. Nor is one in which the host breaks down at an extreme charge, by joining its anions with more holes than the parts bring or by further atoms leaving their sites, though most that have a milder charge's shape do count, as do most pairs with v_O at +2. Such states weren't searched in full. A state's energy is its cell's less the perfect cell's, with its electrons exchanged at the valence band's top and no reservoir for its atoms. Its nearest atoms are in Å from its middle. An atom's moment is the spin in its share of the cell, which can be a neighbour's dangling bond's. A small v is a vacancy.", "notes_with_values_in_HSE06_unless_they_name_another_method": ["Some of these results are doubtful; see the notes after them."], "band_gap_eV": {"HSE06": 2.6, "PBE0": 3.3, "r2SCAN": 1.66}, "binding_energies": {"at_fixed_charge": [{"reaction": "Si_In(+1) + F_i(0) → Si_In–F_i(+1)", "binding_eV": {"HSE06": 1.05, "PBE0": 1.05, "r2SCAN": 0.92, "r2SCAN_in_the_large_cell": 0.88}}, {"reaction": "Si_In(+1) + F_i(-1) → Si_In–F_i(0)", "binding_eV": {"HSE06": 0.57, "PBE0": 0.57, "r2SCAN": 0.28, "r2SCAN_in_the_large_cell": 0.22}}], "by_fermi_level_in_HSE06": [{"fermi_level": "the host's own trapped hole's", "reaction": "Si_In(+1) + F_i(+1) + e⁻ → Si_In–F_i(+1)", "doubt": "Undecided, since in HSE06 it would move by +1.6 eV with the rearranged states that aren't counted.", "binding_eV": {"HSE06": 0.92}}, {"fermi_level": "mid-gap", "reaction": "Si_In(+1) + F_i(-1) → Si_In–F_i(+1) + e⁻", "doubt": "Undecided, since in HSE06 it would move by +0.4 eV with the rearranged states that aren't counted.", "binding_eV": {"HSE06": 0.74}}, {"fermi_level": "the conduction band's bottom", "reaction": "Si_In(+1) + F_i(-1) → Si_In–F_i(0)", "binding_eV": {"HSE06": 0.57}}], "between_neutral_defects_in_HSE06": {"binding_eV": {"HSE06": 2.19}, "with_their_carriers_in_the_crystal": ["Si_In(+1)"]}}, "stable_charges_in_HSE06": [1, 0], "charge_transition_levels": [{"transition": "(+1/0)", "above_valence_band_eV": {"HSE06": 1.47, "PBE0": 1.85, "r2SCAN": 0.93, "r2SCAN_in_the_large_cell": 0.96}, "below_conduction_band_in_HSE06_eV": 1.14}], "parts_alone": {"Si_In": {"stable_charges_in_HSE06": [1], "charge_transition_levels": []}, "F_i": {"stable_charges_in_HSE06": [1, 0, -1], "charge_transition_levels": [{"transition": "(+1/0)", "above_valence_band_eV": {"HSE06": 0.24, "PBE0": 0.61}, "below_conduction_band_in_HSE06_eV": 2.36}, {"transition": "(0/-1)", "above_valence_band_eV": {"HSE06": 0.99, "PBE0": 1.37, "r2SCAN": 0.29, "r2SCAN_in_the_large_cell": 0.3}, "below_conduction_band_in_HSE06_eV": 1.61}]}}, "states": [{"method": "HSE06", "charge": 1, "stable_for_fermi_levels_eV": [0.0, 1.47], "net_spin_μB": 1, "structure": "One O lies between the sites, with 1 Si at 1.63 Å, 4 O at 2.13 to 2.77 Å, 1 In at 2.29 Å and 1 F at 2.43 Å. One F lies between the sites, with 2 In at 2.07 Å and 4 O at 2.43 to 2.63 Å. One Si lies 0.51 Å from a 6-fold site of In, with 4 O at 1.63 to 1.67 Å. A 4-fold site of O is empty, 1.19 Å from the O, 1.25 Å from the F and 2.63 Å from the Si. Its largest moments, in μB, are 0.51 on O and 0.47 on O.", "energy_eV": {"HSE06": 4154.658}, "of_which_Kumagai_Oba_correction_eV": 0.091, "nearest_atoms": ["O 0.03 0.09 0.68", "F 0.55 0.55 -1.65", "Si -0.88 -1.05 1.41", "O -1.84 -1.83 0.31", "O -1.94 -0.14 2.32", "O -0.02 -2.04 2.44", "In 1.83 -1.06 -1.44", "In -0.87 2.05 -1.48", "O 0.85 0.73 2.54", "In 1.74 1.60 0.79", "O 2.82 0.48 -2.81", "O 0.77 2.85 -2.83", "O -1.99 0.45 -2.34", "O 0.37 3.06 -0.02", "O 3.01 0.04 0.00", "O 0.86 -2.48 -0.23", "O 0.42 -1.97 -2.91"], "next_state_found": {"method": "HSE06", "higher_by_eV": {"HSE06": 0.23}, "net_spin_μB": 1, "structure": "One F lies between the sites, with 3 In at 2.08 to 2.55 Å and 3 O at 2.54 to 2.62 Å. One Si lies 0.42 Å from a 6-fold site of In, with 4 O at 1.64 to 1.69 Å. One O lies between the sites, with 1 Si at 1.64 Å, 4 O at 2.14 to 2.72 Å, 1 F at 2.54 Å and 1 In at 2.71 Å. A 4-fold site of O is empty, 1.01 Å from the F, 2.33 Å from the Si and 1.60 Å from the O. Its largest moments, in μB, are 0.60 on O and 0.38 on O."}}, {"method": "HSE06", "charge": 0, "stable_for_fermi_levels_eV": [1.47, 2.6], "net_spin_μB": 0, "structure": "One Si lies 0.48 Å from a 6-fold site of In, with 1 F at 1.58 Å and 3 O at 1.65 Å. One F lies between the sites, with 1 Si at 1.58 Å, 8 O at 2.49 to 3.13 Å and 3 In at 3.05 to 3.06 Å. Those two atoms are 1.58 Å apart.", "energy_eV": {"HSE06": 4156.124}, "of_which_Kumagai_Oba_correction_eV": 0, "nearest_atoms": ["Si -0.46 0.46 -0.46", "F 0.46 -0.46 0.46", "O 0.54 1.39 -1.38", "O -1.37 -0.54 -1.40", "O -1.39 1.37 0.54", "O -1.54 -1.57 1.45", "O 1.45 1.54 1.57", "O 1.57 -1.45 -1.54", "In -0.17 -2.39 2.73", "In 2.73 0.17 2.39", "In 2.39 -2.73 -0.18"], "next_state_found": {"method": "HSE06", "higher_by_eV": {"HSE06": 0.39}, "net_spin_μB": 0, "structure": "One F lies between the sites, with 1 Si at 1.72 Å, 7 O at 2.34 to 2.87 Å and 3 In at 2.45 to 2.93 Å. One Si lies on a 6-fold site of In, with 1 F at 1.72 Å and 5 O at 1.77 to 1.96 Å. Those two atoms are 1.72 Å apart."}}], "search": {"charges_tried": [-2, -1, 0, 1, 2], "r2SCAN_relaxations_in_the_small_cell": 350, "r2SCAN_relaxations_in_the_main_cell": 29, "HSE06_relaxations": 20}, "host_crystal": {"lattice": "relaxed in r²SCAN", "primitive_cell_Å": ["5.0785 5.0785 5.0785", "5.0785 -5.0785 -5.0785", "-5.0785 5.0785 -5.0785"], "atoms_Å": ["In 0.0000 0.0000 0.0000", "In 0.0000 5.0785 0.0000", "In 0.0000 0.0000 -5.0785", "In 5.0785 0.0000 0.0000", "In -2.1945 5.0785 -2.5393", "In 7.2731 0.0000 -2.5393", "In 2.1945 0.0000 -2.5393", "In 2.8840 5.0785 -2.5393", "In 2.5393 2.8840 0.0000", "In 2.5393 2.1945 -5.0785", "In 7.6178 2.1945 0.0000", "In -2.5393 2.8840 -5.0785", "In 0.0000 2.5393 -7.2731", "In 5.0785 2.5393 2.1945", "In 5.0785 2.5393 -2.8840", "In 0.0000 2.5393 -2.1945", "O 0.9685 1.4232 -3.7361", "O 4.1100 3.6553 -1.3424", "O -0.9685 3.6553 -3.7361", "O 6.0471 1.4232 -1.3424", "O 0.9685 8.7339 -1.3424", "O 4.1100 -3.6553 -3.7361", "O -0.9685 6.5017 -1.3424", "O 6.0471 -1.4232 -3.7361", "O 1.3424 6.0471 -3.6553", "O 3.7361 -0.9685 -1.4232", "O 1.3424 4.1100 -1.4232", "O 3.7361 0.9685 -3.6553", "O 3.7361 6.0471 3.6553", "O 1.3424 -0.9685 -8.7339", "O 3.7361 4.1100 1.4232", "O 1.3424 0.9685 -6.5017", "O 1.4232 6.4210 0.9685", "O 3.6553 -1.3424 -6.0471", "O 3.6553 6.4210 -0.9685", "O 1.4232 -1.3424 -4.1100", "O 3.6553 3.7361 -4.1100", "O 1.4232 1.3424 -0.9685", "O 1.4232 3.7361 -6.0471", "O 3.6553 1.3424 0.9685"], "static_permittivity_in_r2SCAN_xx_yy_zz": [10.5, 10.5, 10.5], "supercells": {"small": {"atoms": 80, "nearest_image_Å": 10.2}, "main": {"atoms": 160, "nearest_image_Å": 14.4, "matrix": [[-1, 1, 0], [-1, -1, -2], [-1, -2, -1]], "k_point": [-0.02, 0.52, -0.25]}, "large": {"atoms": 320, "nearest_image_Å": 17.6}}}, "notes_on_the_results": {"notes_with_values_in_HSE06_unless_they_name_another_method": ["Si_In–F_i(+1) has more of the host's atoms off their sites than at 0, so its further carriers may be held by the rearranged host as much as by the defect.", "Si_In–F_i(0) was, in r²SCAN, 0.41 eV lower with its parts further apart, which isn't counted.", "Si_In–F_i(0) was, in HSE06, 0.22 eV lower with its parts further apart, which isn't counted.", "In r²SCAN, at some Fermi levels, the atoms of Si_In–F_i are lower as another defect of charge +2, which isn't counted. There: One O lies between the sites, with 1 O at 1.47 Å and 1 Si at 1.70 Å. One Si lies 0.51 Å from a 6-fold site of In, with 4 O at 1.64 to 1.70 Å. One F lies 0.47 Å from a 4-fold site of O, with 3 In at 2.13 to 2.34 Å and 3 O at 2.49 to 2.65 Å.", "Si_In–F_i(+2) has a state in which atoms of the host have joined or left their sites to take the further holes, which isn't counted. It would lie under the less positive charges for a Fermi level below 1.57 eV.", "F_i(+1) is metastable: in r²SCAN the same atoms are 1.06 eV lower as another defect, which isn't counted and wasn't itself searched. There: One O lies between the sites, with 1 O at 1.49 Å and 2 In at 2.11 to 2.16 Å. One F lies on a 4-fold site of O, with 4 In at 2.28 to 2.37 Å and 6 O at 2.54 to 2.93 Å. Those two atoms are 2.54 Å apart. Of the host's other atoms, these have drawn apart: O–In from 2.21 to 2.96 Å.", "In r²SCAN, at some Fermi levels, the atoms of F_i are lower as another defect of charge +1, which isn't counted. There: One O lies between the sites, with 1 O at 1.49 Å and 2 In at 2.11 to 2.16 Å. One F lies on a 4-fold site of O, with 4 In at 2.28 to 2.37 Å and 6 O at 2.54 to 2.93 Å. Those two atoms are 2.54 Å apart. Of the host's other atoms, these have drawn apart: O–In from 2.21 to 2.96 Å.", "In HSE06 the host traps a hole by itself, 0.11 eV from the band's edge, so a further one that a defect holds no more than 0.05 eV deeper isn't counted."]}, "run_times": ["search of many r²SCAN relaxations, four at a time, in the small cell, 9 runs (80 to 81 atoms): 819 to 3,127 s each on 16 vCPUs (AMD EPYC).", "r²SCAN relaxation, in the main cell, 30 runs: 64 to 604 s each on 8 vCPUs (AMD EPYC, Intel Xeon).", "HSE06 band edges, in the primitive cell (40 atoms): 15 s on 32 vCPUs (AMD EPYC).", "r²SCAN band edges, in the primitive cell, 2 runs (40 atoms): 7 to 12 s each on 32 vCPUs (AMD EPYC).", "HSE06 relaxation, in the main cell, 21 runs: 6 to 41 s each on one H100.", "r²SCAN relaxation, in the large cell: 54 s on 32 vCPUs (AMD EPYC).", "r²SCAN relaxation, in the large cell, 3 runs: 7 to 12 s each on one H100.", "PBE0 relaxation, in the main cell, 4 runs: 6 to 16 s each on one H100.", "PBE0 band edges, in the primitive cell (40 atoms): 12 s on 32 vCPUs (AMD EPYC)."]}